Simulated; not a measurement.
{"fragment": "CH3N(CH)CHCH(O)N(CH3)CH3", "formula": "C6H12N2O", "face": "Co(0001)", "about": "Part of a network of reactions for the thermal atomic layer deposition of Co on itself. The slab was cut from the crystal at rev-vdW-DF2's lattice (a = 2.478, c = 4.003 Å), and is 6.0 Å thick, with its lowest 50% of atoms held. It's a magnet in rev-vdW-DF2, with up to 1.7 μB on an atom, and the learned potentials that proposed its structures take no spin. In rev-vdW-DF2's tests of this slab with Cl, CO and an adatom, a finer k-mesh than the energies' moved an energy of adsorption by up to 0.02 eV (1.2%), a wider cell (where the site was the same) by 0.01 eV (0.7%), and more held layers by 0.02 eV (0.9%), where the percentages are of those energies' mean size. r²SCAN+rVV10 makes the clean slab a stronger magnet than rev-vdW-DF2 does (1.80 μB an atom against 1.67), and can stand apart on it: counted from CH₄ and H₂, it puts a C atom 0.67 eV higher, against at most 0.13 on the pure metals without spin.", "method": "Plane-wave PAW DFT. rev-vdW-DF2 made the structures and vibrations, from starts that learned potentials proposed, and r²SCAN+rVV10, optB88-vdW and RPBE are single points on those structures. optB88-vdW is close kin to rev-vdW-DF2, so their agreement shows little, and RPBE has no dispersion, so it binds large fragments too weakly. A star marks what is adsorbed. Each fragment is alone in its cell on a clean face, where a film that grows is crowded and rough. Energies are electronic, with no zero-point energy unless they say so. The slab is Co64, with its lowest 32 atoms held, in a cell of 0.85 nm² by 22.5 Å, with a dipole correction. Its k-mesh is 2×2 shifted for structures and 3×3 shifted for energies, which are extrapolated from a Gaussian smearing of 0.2 eV. Each energy had a search for lower electronic states. rev-vdW-DF2's also tested for a magnet, and the other methods have spin only where it found one. Free molecules and solids were relaxed in rev-vdW-DF2 too, in cells and meshes of their own, and each method has one cutoff for them and the slab. Atoms count as bonded within 1.22 times the sum of their covalent radii plus 0.1 Å, and hollows of different stacking aren't told apart. Wavenumbers are with the slab held still, so by the reduced mass the stretch of a bond to one of its atoms is too low, by up to about half where that atom is much the lighter.", "search": "The learned potential PET-MAD relaxed 112 starts, which were made by docking it at random sites. It then tried 96 changes to the lowest. Another learned potential relaxed 144 more starts. DFT relaxed 3 of the proposed structures.", "known_errors": ["Against 9 binding energies of H, O and small molecules on Ru, Rh and Ir, derived from measurements, the mean absolute error was 0.33 eV (29% of the mean size) in rev-vdW-DF2, 0.49 (43%) in r²SCAN+rVV10, 0.33 (29%) in optB88-vdW and 0.29 (25%) in RPBE. In rev-vdW-DF2, all of them were too strong. RPBE's error is mostly that of NH₃ and two alkanes, which it binds too weakly or not at all. In rev-vdW-DF2, 7 differences between them of over 0.2 eV (0.61 on average) were 25% off, and 100% had the right sign. So rev-vdW-DF2 missed our pass mark (0.2 eV and 25%, with differences under 50% off and 85% right in sign). Trends between faces are barely tested. No measured case had a halogen, a precursor or a large ligand, or was on Mo or a compound.", "A random 75 early fragments were searched again, about three times as hard and from another seed. In rev-vdW-DF2 that found a state over 0.1 eV lower (3% of a mean formation energy) in 6 of them, by at most 0.8 eV. The larger ones among them had had about 50 to 65 starts on PET-MAD, where later ones have 112."], "first_starts_that_became_something_else_on_PET-MAD": {"CH3N(CH)CHC(O)N(CH3)CH3* + H*": 17, "CH3N(C)CHC(O)N(CH3)CH3* + 2 H*": 6, "CH3N(C)CHCH(O)N(CH3)CH3* + H*": 4, "CH3N(CH)CHCHO* + N(CH3)2*": 4, "others": 10}, "formation_energy_eV": {"reaction": "6 CH4(g) + 2 NH3(g) + H2O(g) → CH3N(CH)CHCH(O)N(CH3)CH3* + 10 H2(g)", "rev-vdW-DF2": 5.96, "r²SCAN+rVV10": 6.83, "optB88-vdW": 5.89, "RPBE": 9.94, "range": "4.05 eV, 57% of their mean size (0.94 eV without RPBE)", "signs": "agree"}, "in_rev-vdW-DF2": {"bonded": "C to 3 Co; N to 1 Co (×2); C to 1 Co; O to 1 Co", "bonds_to_the_slab_Å": {"C1–Co(s)": [1.88, 2.04, 2.1], "N3–Co(s)": [2.06], "C8–Co(s)": [2.0], "O12–Co(s)": [1.9], "N13–Co(s)": [2.15]}, "own_bonds_Å": {"C1–N3": 1.41, "N3–C4": 1.48, "N3–C8": 1.48, "C8–C10": 1.54, "C10–O12": 1.37, "C10–N13": 1.52, "N13–C14": 1.48, "N13–C18": 1.48}, "bader_charge_e": -1.05, "bader_charges_e": {"C1": -0.06, "N3": -1.01, "C4": 0.29, "C8": 0.12, "C10": 0.83, "O12": -1.06, "N13": -0.91, "C14": 0.28, "C18": 0.28}, "work_function_eV": {"clean": 5.21, "with_it": 3.67}, "d_band_centre_of_the_bonded_atoms_when_clean_eV": -1.39, "moment_of_the_cell_μB": {"clean": 106.89, "with_it": 104.93}, "largest_move_of_a_slab_atom_Å": 0.13, "wavenumbers_cm-1": "82 102 114 166 183 205 215 264 276 284 307 322 331 378 391 403 437 451 499 546 606 678 685 791 858 895 897 950 996 1038 1064 1067 1088 1102 1133 1154 1200 1211 1247 1270 1275 1302 1367 1380 1394 1411 1419 1422 1432 1444 1455 2699 2722 2871 2878 2917 2919 2961 2972 3006 3010 3014 3046", "poses_and_their_eV_above_it_on_the_structures_mesh": [["C to 3 Co; N to 1 Co (×2); C to 1 Co; O to 1 Co", 0.0], ["C to 3 Co; N to 1 Co (×2); C to 1 Co; O to 1 Co", 0.04], ["C to 3 Co; N to 1 Co (×2); C to 1 Co; O to 2 Co", 0.13]], "structure_Å": "C1 0.00 0.00 1.41; H2 -0.86 -0.44 1.98; N3 1.22 -0.32 2.03; C4 1.19 -1.25 3.18; H5 2.14 -1.80 3.23; H6 0.37 -1.96 3.03; H7 1.03 -0.68 4.12; C8 2.27 0.72 1.97; H9 1.90 1.60 2.54; C10 3.60 0.17 2.51; H11 3.55 0.05 3.62; O12 3.91 -1.04 1.94; N13 4.72 1.16 2.26; C14 5.94 0.62 2.90; H15 6.79 1.28 2.67; H16 6.14 -0.39 2.52; H17 5.81 0.57 4.00; C18 4.43 2.46 2.91; H19 4.21 2.32 3.98; H20 5.31 3.12 2.80; H21 3.57 2.96 2.42; Co(s) 1.21 -0.97 0.08; Co(s) -0.06 1.29 0.04; Co(s) -1.27 -0.94 0.02; Co(s) 2.42 1.24 0.05; Co(s) 3.72 -0.99 0.06; Co(s) 4.92 1.26 0.12"}, "run_times": ["a search for a fragment's poses with the learned potential PET-MAD (85 atoms): 1,227 s on 16 vCPUs (Intel Xeon).", "relaxations with a learned potential, and not DFT (85 atoms): 41 s on one shared H100.", "rev-vdW-DF2 relaxation of a slab, 4 runs (64 to 85 atoms): 82 to 322 s each on 16 vCPUs (AMD EPYC, Intel Xeon).", "rev-vdW-DF2 single point on a slab, with a search for lower electronic states, 3 runs (64 to 85 atoms): 138 to 298 s each on 16 vCPUs (Intel Xeon).", "r²SCAN+rVV10 single point on a slab, with a search for lower electronic states, 2 runs (64 to 85 atoms): 241 to 285 s each on 16 vCPUs (AMD EPYC).", "optB88-vdW single point on a slab, with a search for lower electronic states, 2 runs (64 to 85 atoms): 143 to 277 s each on 16 vCPUs (AMD EPYC, Intel Xeon).", "RPBE single point on a slab, with a search for lower electronic states, 2 runs (64 to 85 atoms): 124 to 172 s each on 16 vCPUs (AMD EPYC, Intel Xeon).", "rev-vdW-DF2 force constants of an adsorbate by finite differences in the DFT code, 4 runs (85 atoms): 910 to 2,261 s each on 16 vCPUs (AMD EPYC, Intel Xeon)."]}